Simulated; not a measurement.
{"formula": "Zn2FeRh3O8", "space_group": "R-3m", "property": "band gap and magnetic moments under pressure", "method": {"name": "r²SCAN+U (U = 2.5 eV on Fe), from cells of slightly less and more volume with the shape and atoms relaxed, at 0 K", "program": "dft", "known_error": "In our tests of r²SCAN on nine mostly stiff crystals without moments, the gap's dE/d ln V was on average 1.0 eV from the measured one and its dE/dP 7 meV per GPa, though a soft crystal's error per GPa can be many times that, and those tests say nothing of a magnet's slopes."}, "notes": ["The remaining notes are on the crystal's structure and ground state.", "In our tests on oxides, the gap in r²SCAN with a U missed measured ones by 0.5 eV on average, and was about as often too wide as too narrow.", "r²SCAN+U can choose the wrong magnetic order, or give one to a crystal that really has none."], "caution": "Some of these results are doubtful; see the notes after them.", "structure": {"cell": {"a": 6.07, "c": 14.383}, "sites": [["Zn", "6c", 0, 0, 0.3792], ["Fe", "3a", 0, 0, 0], ["Rh", "9d", 0.5, 0, 0.5], ["O", "6c", 0, 0, 0.24], ["O", "18h", 0.1539, 0.8461, 0.0856]], "relaxed_in": "r²SCAN+U (U = 2.5 eV on Fe)", "starting_structure": "a guess, made by putting other elements into another crystal's structure, and relaxing or resizing it with learned potentials"}, "values": {"gap_slope_with_pressure_meV_per_GPa": -1.4, "gap_slope_with_log_volume_eV": 0.26, "least_direct_gap_slope_with_log_volume_eV": -2.09, "log_moment_slope_with_log_volume": 0.05, "hydrostatic_bulk_modulus_GPa": 195}, "ground_state": {"method": "r²SCAN+U", "program": "dft", "energy_above_hull_meV_per_atom": 0, "band_gap_eV": 1.35, "magnetic_order": "antiferromagnetic"}, "notes_on_the_results": {"notes": ["With 2% less and more volume (steps of 0.02 in ln V), and the shape and atoms relaxed, in the same magnetic order, the pressure changes by +4.07 and −3.72 GPa, which is a bulk modulus of 195 GPa. Each 1% of volume changes a by 0.27% and c by 0.46%.", "The r²SCAN+U gap changes by −6 meV when squeezed and by +5 meV when stretched, so dE/d ln V is 0.26 eV and dE/dP is −1.4 meV per GPa.", "The least direct gap changes by +42 meV when squeezed and by −41 meV when stretched, so its dE/d ln V is −2.09 eV and its dE/dP is 10.7 meV per GPa.", "The integral of the spin density's size, which is 0.36 μB per atom, changes by −0.11% when squeezed and by +0.10% when stretched, so d ln m/d ln V is 0.05.", "A slope of under 1 eV in the volume is within the method's error, so even its sign is unsure."]}, "run_times": {"this_property": ["r²SCAN+U relaxation in a fixed cell, 7 runs (28 atoms, 120 k-points, spin-polarised): from 44 s (2 steps) to 65 s (4 steps) on 16 vCPUs (AMD EPYC), summing to 6.3 min.", "r²SCAN+U single point with band energies, 3 runs (28 atoms, 120 k-points, bands at 82 k-points, spin-polarised): 45 to 47 s each on 16 vCPUs (AMD EPYC), summing to 2.3 min.", "Together these used 2.3 vCPU-hours."]}}